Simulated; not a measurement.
{"property": "adsorption energy", "adsorbate": "MeOH", "adsorbate_name": "methanol", "adsorbate_formula": "CH4O", "surface": "bare Al(111)", "series": ["Adsorption of water and the alcohols, ROH, on bare Al(111), changing the group R", "Adsorption of MeOH on the close-packed faces of bare metals, changing the metal"], "definition": "The energy of the slab with one adsorbate, less those of the relaxed clean slab and the free adsorbate, so that a negative one means binding. It has no zero-point, thermal or spin–orbit term.", "method": "Plane-wave PAW DFT, with a dipole correction and Gaussian smearing of 0.2 eV, extrapolated to none. r²SCAN+rVV10 relaxed the slabs at a cutoff of 570 eV with a shifted 2×2 mesh, and their energies are single points with a Γ-centred 3×3 mesh. rev-vdW-DF2, vdW-DF2 and RPBE each relaxed the lowest structure and its references again, with no search of its own (so a looser form may be lower in it) and with the slab scaled to its own lattice, at 510 eV (570 for vdW-DF2). The free adsorbate is in a box, at Γ with 0.01 eV of smearing. The DFT code's cutoffs are the middle of a smooth edge, and its single points have its search for lower electronic states. The slab's runs have no spin.", "slab": "The slab was cut from the bulk crystal, with 4 atomic layers. The lowest 2 are held at the bulk's places. Its cell has 64 Al, and one adsorbate on one side, which is 0.91 per nm².", "search": "The learned potential PET-MAD with D3 and another learned potential proposed poses from 208 starts and 48 further moves. DFT took a few steps in 8 trials, and went on to relax 3. The search was for the whole molecule, and didn't look for its reactions, whose products may lie much lower. Starts were put in contact, so a barrier may lie between the gas and a structure here.", "known_errors": "Against 16 measured energies of NH₃ and small organic molecules on Cu, Ag, Au and Pt, r²SCAN+rVV10 failed our check. It missed them by 0.22 eV on average (31% of their mean), always binding too strongly, and changes between like cases by 0.22 eV (42%). The other methods' errors in the energies were 11% in rev-vdW-DF2, 34% in vdW-DF2 and 55% in RPBE (4 cases). Against the RPA on its own structures, on Cu, Ru, Mo and TiN, r²SCAN+rVV10 bound molecules more strongly by 0.42 eV on average (44%, in 38 cases), and atoms and radicals by 0.45 eV (12%, in 17). rev-vdW-DF2 did so by 21% and 13%. In 70 random cases, two searches that were at least as thorough as this one differed by over 0.05 eV in five (by up to 1.2 eV, or about 50%), and in a sixth only one of them found a minimum with the molecule whole. So a lower structure is missed in a few per cent or more. In 25 cases, 1.3 to 2 times the area moved the energy by 0.02 eV on average (1%), and 0.19 at most. On ten metallic faces two more held layers moved CO's and O's energies by 0.06 eV on average (2%), and by 0.13 at most.", "adsorption_energy_eV": {"r²SCAN+rVV10": -0.57, "rev-vdW-DF2": -0.52, "vdW-DF2": -0.37, "RPBE": -0.11}, "agreement": "The 4 functionals agree on the sign. They span 0.46 eV, or 81% of r²SCAN+rVV10's value.", "in_r²SCAN+rVV10": {"geometry": {"about": "A bond here is a distance within 0.4 Å of the sum of two covalent radii, or 0.3 Å with H.", "binding": "Its O is bonded to 1 Al of the surface.", "bonds_to_the_surface": {"adsorbate O (which had bonds to 1 C and 1 H) to surface Al": {"ang": [2.05], "bond_index_ICOBI": [0.32]}}, "height_of_its_lowest_O_over_the_outermost_Al_ang": 2.24, "its_most_changed_bonds_free_and_adsorbed_ang": {"C–O": [[1.42, 1.449]], "O–H": [[0.96, 0.971]], "C–H": [[1.095, 1.089], [1.095, 1.091], [1.088, 1.087]]}, "angles_free_and_adsorbed_deg": {"at its bonded O": [[108.1], [110.1]]}, "largest_move_in_the_slab_but_for_H_ang": {"Al": 0.21}, "shortest_distance_to_its_periodic_images_ang": 8.54}, "parts_of_the_energy_eV": {"straining_the_slab": 0.07, "straining_the_adsorbate": 0.03, "joining_the_two_in_those_shapes": -0.67}, "rVV10's_term_within_the_whole_eV": -0.16, "bader_charges_e": {"warning": "Some basins in these runs were ill defined or lay off the nuclei, so these charges are less sure than usual.", "net_on_the_adsorbate's_atoms": -0.11, "at_its_closest_bonds_before_and_after": {"adsorbate O (which had bonds to 1 C and 1 H)": [-1.11, -1.27], "surface Al": [0.01, 0.53]}}, "dipole_of_the_free_adsorbate_debye": 1.6, "work_function_clean_and_covered_eV": [4.17, 3.35], "vibrations": {"about": "Harmonic and unscaled. The slab is fixed but for atoms bonded to the adsorbate (unless 6.5 or more times as heavy as their partner), so some modes are partly the slab's. The zero-point change is with all of it fixed. The adsorbed list has only modes with over 12% of their kinetic energy on the adsorbate. Modes against the surface are rough, and those under 100 cm⁻¹ aren't listed.", "free_per_cm": [3829, 3113, 3035, 2982, 1507, 1494, 1472, 1373, 1172, 1082, 1041, 301], "adsorbed_per_cm": [3620, 3144, 3118, 3025, 1487, 1477, 1451, 1334, 1163, 1075, 967, 471, 296, 229, 182, 150, 111], "change_of_zero_point_energy_on_adsorption_eV": 0.04}, "structure": {"about": "In Å, from the slab's nearest atom, with z along the outward normal.", "cell_ang": [[11.281, 0.0, 0.0], [-5.641, 9.77, 0.0], [0.0, 0.0, 24.0]], "adsorbate": ["C -0.31 -0.89 2.98", "O -0.02 0.17 2.04", "H -0.12 -0.53 3.99", "H -1.34 -1.23 2.87", "H 0.37 -1.70 2.74", "H -0.57 0.95 2.23"], "nearest_atoms_of_the_slab": ["Al 0.00 0.00 0.00", "Al -1.43 2.47 -0.21", "Al 1.41 -2.43 -0.23", "Al -1.43 -2.43 -0.26", "Al -2.84 0.02 -0.22", "Al 1.39 2.47 -0.25", "Al 2.82 0.02 -0.23", "Al -0.01 -4.87 -0.21", "Al -4.25 -2.42 -0.20", "Al -4.25 2.47 -0.20"]}}, "as_the_other_functionals_relaxed_it": {"rev-vdW-DF2": {"lattice_longer_by_percent": 1.3, "bond_from_its_O_to_Al_ang": 2.08}, "vdW-DF2": {"lattice_longer_by_percent": 2.6, "bond_from_its_O_to_Al_ang": 2.17}, "RPBE": {"lattice_longer_by_percent": 1.9, "bond_from_its_O_to_Al_ang": 2.2}}, "orbital_levels_from_the_vacuum_eV": {"about": "An empty level within 1.2 eV of the vacuum is left out.", "r²SCAN+rVV10": {"free_adsorbate": {"highest_filled": -6.6}}}, "runs_below": "They are those on the slab with its adsorbate, and any that ran out of memory. The references' had like inputs, and are left out with their warnings. The first steps were stopped after six on purpose, which the DFT code can call a failure.", "run_times": ["relaxations with a learned potential, and not DFT (70 atoms): 5 s on one shared H100.", "search for poses with the learned potential PET-MAD-S 1.6.0 and D3 (70 atoms): 1,048 s on 16 vCPUs (AMD EPYC).", "r²SCAN+rVV10 first steps from several poses in the DFT code, 2 runs (70 atoms): 369 to 392 s each on 8 vCPUs (Intel Xeon).", "r²SCAN+rVV10 relaxation, 2 runs (70 atoms): 132 to 154 s each on 8 vCPUs (AMD EPYC).", "r²SCAN+rVV10 forces at displaced structures, for vibrations, in the DFT code (70 atoms): 842 s on 8 vCPUs (AMD EPYC).", "r²SCAN+rVV10 single point (70 atoms): 170 s on 8 vCPUs (AMD EPYC).", "rev-vdW-DF2 relaxation (70 atoms): 44 s on 8 vCPUs (AMD EPYC).", "rev-vdW-DF2 single point (70 atoms): 27 s on 8 vCPUs (AMD EPYC).", "vdW-DF2 relaxation (70 atoms): 242 s on 8 vCPUs (AMD EPYC).", "vdW-DF2 single point (70 atoms): 39 s on 8 vCPUs (AMD EPYC).", "RPBE relaxation (70 atoms): 51 s on 8 vCPUs (AMD EPYC).", "RPBE single point (70 atoms): 22 s on 8 vCPUs (AMD EPYC)."]}